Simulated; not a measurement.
{"formula": "Si3N4", "space_group": "P6_3/m", "property": "infrared spectrum", "method": {"name": "r²SCAN, from the harmonic vibrations at Γ and the Born charges", "program": "dft", "known_error": "In our tests of r²SCAN on 200 measured infrared and Raman lines of 41 crystals, half of the frequencies were within 1.6% and nine in ten within 7%, soft ones worst, but no intensity was compared with a measurement."}, "notes": ["By symmetry, the optical modes are 4Ag + 2E1g + 5E2g, seen in Raman spectra alone; 2Au + 4E1u, seen in infrared spectra alone; and 3Bg + 4Bu + 2E2u, seen in neither.", "The lines are at their harmonic, transverse frequencies. Stability away from Γ wasn't calculated. Only some are described one by one, mostly the strongest. Intensities are areas, averaged over directions and for a mole of the formula as it's written. A relative one has the largest as 100, and is null where symmetry forbids the line. Brackets give the direction of the field that is absorbed. Only the main shares of the kinetic energy are given. A line with no motion named may still stretch bonds.", "The remaining notes are on the crystal's structure and ground state.", "The gap in r²SCAN is typically 20 to 30% too narrow, by our tests."], "structure": {"cell": {"a": 7.606, "c": 2.906}, "sites": [["Si", "6h", 0.1754, 0.406, 0.25], ["N", "2c", "1/3", "2/3", 0.25], ["N", "6h", 0.3303, 0.2991, 0.25]], "relaxed_in": "r²SCAN", "starting_structure": "a measured one from the Crystallography Open Database"}, "values": {"infrared_active_lines": 6, "strongest_line_cm-1": 894, "its_intensity_km_per_mol": 4867, "total_intensity_km_per_mol": 9218, "highest_polar_longitudinal_frequency_cm-1": 1144, "lines": [{"frequency_cm-1": 185, "symmetry": "E2g", "relative_intensity": null, "raman_active": true, "kinetic_energy": "N 55%, Si 45%"}, {"frequency_cm-1": 380, "symmetry": "Au (∥ c)", "relative_intensity": 4, "raman_active": false, "kinetic_energy": "N 94%"}, {"frequency_cm-1": 433, "symmetry": "E1u (⊥ c)", "relative_intensity": 11, "raman_active": false, "kinetic_energy": "N 75%, Si 25%"}, {"frequency_cm-1": 573, "symmetry": "E1u (⊥ c)", "relative_intensity": 10, "raman_active": false, "kinetic_energy": "Si 71%, N 29%"}, {"frequency_cm-1": 854, "symmetry": "Au (∥ c)", "relative_intensity": 59, "raman_active": false, "kinetic_energy": "N 66%, Si 34%", "motion": "stretches Si–N"}, {"frequency_cm-1": 894, "symmetry": "E1u (⊥ c)", "relative_intensity": 100, "raman_active": false, "kinetic_energy": "N 73%, Si 27%", "motion": "stretches Si–N"}, {"frequency_cm-1": 1032, "symmetry": "E1u (⊥ c)", "relative_intensity": 5, "raman_active": false, "kinetic_energy": "N 82%, Si 18%", "motion": "stretches Si–N"}, {"frequency_cm-1": 1068, "symmetry": "Bu", "relative_intensity": null, "raman_active": false, "kinetic_energy": "N 82%, Si 18%", "motion": "stretches Si–N"}], "all_absorbing_lines_cm-1": [380, 433, 573, 854, 894, 1032], "their_relative_intensities": [4, 11, 10, 59, 100, 5]}, "measured": ["The measured highest Raman-active phonon that isn't an LO mode is 1047 cm⁻¹, by Raman spectroscopy (quoted by Cai et al., arXiv:1107.3213, 2011).", "A measured frequency includes anharmonicity, which a harmonic one leaves out, and a mode that the measurement doesn't see can lie higher."], "ground_state": {"method": "r²SCAN", "program": "dft", "energy_above_hull_meV_per_atom": 0, "magnetic_order": "none"}, "notes_on_the_results": {"notes": ["The measured lines, matched by symmetry and order, are as quoted by Cai et al. (arXiv:1107.3213).", "The Born charges, as means over directions and each element's atoms, are 3.37 for Si and −2.53 for N."]}, "run_times": {"this_property": ["r²SCAN DFPT Γ-point phonons, permittivity and Born charges with their ground state (14 atoms, 72 k-points, 128-point k-mesh for the field's response in a reduced basis): 61 s on 16 vCPUs (AMD EPYC)."]}}